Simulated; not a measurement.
{"formula": "La2Pt4CuAs3", "space_group": "P-4m2", "property": "plasma frequency and Fermi velocity", "method": {"name": "r²SCAN", "program": "The DFT code and BoltzTraP2 26.3.1", "known_error": "In our tests on 28 metals, its plasma frequencies missed the measured ones by 13% in the median and were mostly too high, most of all in the magnets Fe and FeSn, at 1.7 and 2.6 times the measured."}, "notes": ["BoltzTraP2 interpolated the bands from 276 irreducible k-points. The sums over the Fermi surface are at 300 K, without spin–orbit coupling. The plasma frequency is Drude's, unscreened. All electrons are taken to have one mean free path λ, which isn't calculated. Correlations that make electrons heavier are left out."], "structure": {"cell": {"a": 4.428, "c": 9.841}, "sites": [["La", "2g", 0, 0.5, 0.2501], ["Pt", "1a", 0, 0, 0], ["Pt", "1b", 0.5, 0.5, 0], ["Pt", "2g", 0, 0.5, 0.6174], ["Cu", "1c", 0.5, 0.5, 0.5], ["As", "1d", 0, 0, 0.5], ["As", "2g", 0, 0.5, 0.868]], "relaxed_in": "r²SCAN", "starting_structure": "a calculated one from the Alexandria database"}, "values": {"plasma_frequency_eV": 3.45, "rms_fermi_velocity_1e5_m_per_s": 4.48, "resistivity_times_mean_free_path_1e-16_ohm_m2": 20.0, "lowest_plasma_frequency_eV": 1.97, "highest_plasma_frequency_eV": 3.99, "resistivity_times_mean_free_path_along_best_axis_1e-16_ohm_m2": 15.3, "resistivity_times_mean_free_path_along_worst_axis_1e-16_ohm_m2": 52.8}, "ground_state": {"method": "r²SCAN", "program": "dft", "energy_above_hull_meV_per_atom": 76, "magnetic_order": "none"}, "notes_on_the_results": {"notes": ["The plasma frequency is 3.99 eV in the ab plane and 1.97 along c, with a root mean square of 3.45. On their own k-mesh, these sums have 0.44 states per eV and atom at the Fermi level.", "The resistivity times λ is 15.3 × 10⁻¹⁶ Ω m² in the ab plane and 52.8 along c, with a harmonic mean of 20.0."]}, "run_times": {"this_property": ["r²SCAN single point with band energies (10 atoms, 256 k-points, bands at 50 k-points): 29 s on 4 vCPUs (AMD EPYC).", "r²SCAN single point with band energies, 4 runs (10 atoms, 256 k-points): from 10 s (bands at 126 k-points) to 36 s (bands at 320 k-points) on 16 vCPUs (AMD EPYC), summing to 1.7 min.", "BoltzTraP2, band interpolation and Boltzmann transport, 3 runs (10 atoms, 5 bands): from 3 s (50 irreducible k-points) to 5 s (276 irreducible k-points) on 4 vCPUs (Intel Xeon), summing to 12 s.", "Together these used 30 vCPU-minutes."]}}